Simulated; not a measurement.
{"formula": "LiLuCuAl", "space_group": "F-43m", "property": "plasma frequency and Fermi velocity", "method": {"name": "r²SCAN", "program": "The DFT code and BoltzTraP2 26.3.1", "known_error": "In our tests on 28 metals, its plasma frequencies missed the measured ones by 13% in the median and were mostly too high, most of all in the magnets Fe and FeSn, at 1.7 and 2.6 times the measured."}, "notes": ["BoltzTraP2 interpolated the bands from 286 irreducible k-points. The sums over the Fermi surface are at 300 K, without spin–orbit coupling. The plasma frequency is Drude's, unscreened. All electrons are taken to have one mean free path λ, which isn't calculated. Correlations that make electrons heavier are left out."], "caution": "Some of these results are doubtful; see the notes after them.", "values": {"plasma_frequency_eV": 1.31, "rms_fermi_velocity_1e5_m_per_s": 3.05, "resistivity_times_mean_free_path_1e-16_ohm_m2": 88.7}, "structure": {"cell": {"a": 6.363}, "sites": [["Li", "4a", 0, 0, 0], ["Lu", "4c", 0.25, 0.25, 0.25], ["Cu", "4b", 0.5, 0.5, 0.5], ["Al", "4d", 0.75, 0.75, 0.75]], "relaxed_in": "r²SCAN", "starting_structure": "a calculated one from the Open Quantum Materials Database"}, "ground_state": {"method": "r²SCAN", "program": "dft", "energy_above_hull_meV_per_atom": 18, "magnetic_order": "none"}, "notes_on_the_results": {"notes": ["On their own k-mesh, these sums have 0.11 states per eV and atom at the Fermi level.", "In this method it has few carriers, whose number rests on a slight overlap of the bands, so these figures are only rough.", "The remaining notes are on the crystal's structure and ground state.", "The ground state's bands, in r²SCAN, touch or overlap only slightly, and that functional can close a real gap."]}, "run_times": {"this_property": ["r²SCAN single point with band energies, 5 runs (4 atoms, 9×9×9 k-mesh): from 8 s (bands at 120 k-points) to 23 s (bands at 320 k-points) on 4 vCPUs (Intel Xeon), summing to 70 s.", "BoltzTraP2, band interpolation and Boltzmann transport, 3 runs (4 atoms, 4 bands): from 4 s (56 irreducible k-points) to 6 s (286 irreducible k-points) on 4 vCPUs (AMD EPYC), summing to 15 s.", "Together these used 5.7 vCPU-minutes."]}}